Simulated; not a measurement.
{"formula": "Bi2MoO6", "space_group": "Pca2_1", "property": "Seebeck coefficient against doping and temperature", "of": {"carriers": "electrons"}, "method": {"name": "Boltzmann equation at a constant relaxation time, on r²SCAN's bands with spin–orbit coupling", "program": "The DFT code and BoltzTraP2 26.3.1", "known_error": "In our only tests with gaps over 1 eV in r²SCAN, on three oxides and TiCoSb, whose gaps reach 2.2 eV, it fell short of all 14 measured coefficients, typically by a third. Our checks add no k-points between the lines that a note describes, so a value can occasionally be off by several times what they show, above all where many bands cross near an edge, as in a supercell."}, "notes": ["Each mass is that of one parabolic band with as many electrons and the same conductivity or Seebeck coefficient.", "While one sign of carrier conducts, the coefficient depends on how the relaxation time changes with energy, and not on its length. The second set of values has scattering in proportion to the density of states, which in doped crystals missed measurements by more, nearly always falling short, and sometimes had the wrong sign.", "The highest power factor is sought among the dopings of 10¹⁷ to 10²¹ per cm³ that give the coefficient the carriers' own sign, and leave the Fermi level within 0.5 eV of the gap.", "Doping only moves the Fermi level in the static crystal's bands, which is crude at 10²¹ per cm³. Phonon drag and polarons are left out, and whether the crystal can be so doped or so heated isn't calculated."], "caution": "Some of these results are doubtful; see the notes after them.", "structure": {"cell": {"a": 5.54, "b": 16.318, "c": 5.551}, "sites": [["Bi", "4a", 0.0256, 0.0772, 0.0126], ["Bi", "4a", 0.0234, 0.5771, 0.5], ["Mo", "4a", 0.0073, 0.7496, 0.9806], ["O", "4a", 0.0723, 0.6431, 0.8836], ["O", "4a", 0.0816, 0.1445, 0.4004], ["O", "4a", 0.1973, 0.272, 0.7145], ["O", "4a", 0.2228, 0.7713, 0.6375], ["O", "4a", 0.2352, -0.0003, 0.7257], ["O", "4a", 0.2356, 0.4997, 0.211]], "relaxed_in": "r²SCAN", "starting_structure": "a measured one from the Crystallography Open Database"}, "values": {"net_doping_per_cm3": [1e+18, 1e+19, 1e+20, 1e+21], "seebeck_coefficient_microvolt_per_K": {"300 K": [-592, -396, -213, -72], "600 K": [-691, -493, -298, -118], "900 K": [-734, -535, -338, -145]}, "seebeck_coefficient_with_scattering_by_density_of_states_microvolt_per_K": {"300 K": [-510, -314, -133, -50], "600 K": [-629, -431, -241, -99], "900 K": [-694, -496, -301, -130]}, "seebeck_coefficient_by_axis_microvolt_per_K": {"a": {"300 K": [-576, -380, -196, -61], "600 K": [-670, -472, -277, -95], "900 K": [-710, -512, -315, -121]}, "b": {"300 K": [-536, -340, -162, -7], "600 K": [-628, -430, -235, null], "900 K": [null, null, null, null]}, "c": {"300 K": [-603, -407, -223, -78], "600 K": [-702, -504, -308, -126], "900 K": [-742, -544, -346, -152]}}, "conductivity_over_relaxation_time_1e18_per_ohm_m_s": {"300 K": [0.015, 0.15, 1.4, 10], "600 K": [0.012, 0.12, 1.1, 9.4], "900 K": [0.0098, 0.097, 0.96, 8.5]}, "conductivity_over_relaxation_time_by_axis_1e18_per_ohm_m_s": {"a": {"300 K": [0.015, 0.15, 1.3, 8.1], "600 K": [0.0098, 0.097, 0.93, 6.9], "900 K": [0.0075, 0.074, 0.72, 5.7]}, "b": {"300 K": [0.0016, 0.015, 0.12, 0.43], "600 K": [0.00074, 0.0073, 0.067, null], "900 K": [null, null, null, null]}, "c": {"300 K": [0.029, 0.29, 2.8, 22], "600 K": [0.024, 0.24, 2.4, 21], "900 K": [0.021, 0.21, 2.1, 19]}}, "fermi_level_above_the_conduction_band_bottom_eV": {"300 K": [-0.11, -0.05, 0.02, 0.13], "600 K": [-0.29, -0.17, -0.05, 0.11], "900 K": [-0.49, -0.31, -0.13, 0.09]}, "conductivity_mass_in_electron_masses": {"300 K": [1.8, 1.9, 2.0, 2.7], "600 K": [2.4, 2.5, 2.5, 3.0], "900 K": [2.9, 2.9, 2.9, 3.3]}, "seebeck_mass_in_electron_masses": {"300 K": [2.1, 2.2, 2.3, 2.5], "600 K": [2.3, 2.3, 2.3, 2.2], "900 K": [2.1, 2.1, 2.1, 1.9]}, "highest_power_factor_over_relaxation_time_1e10_W_per_m_K2_s": {"300 K": 7.4, "600 K": 15, "900 K": 19}, "doping_at_that_power_factor_per_cm3": {"300 K": 3e+20, "600 K": 5e+20, "900 K": 7e+20}, "seebeck_coefficient_at_that_power_factor_microvolt_per_K": {"300 K": -141, "600 K": -169, "900 K": -180}, "gap_of_these_bands_eV": 2.39}, "ground_state": {"method": "r²SCAN", "program": "dft", "energy_above_hull_meV_per_atom": 0, "magnetic_order": "none"}, "notes_on_the_results": {"notes": ["The bands have a gap of 2.39 eV, against a gap of 2.39 eV without spin–orbit coupling.", "The sums count the calculated bands' states within 1.2 eV of the band edges, with BoltzTraP2's limit on the Fermi function's argument (fd._FD_XMAX) set to 60. For the second set, our script finds the mean squared velocity at each energy in bins of 0.005 meV, on up to eight randomly shifted k-meshes.", "BoltzTraP2 interpolated the bands from 369 k-points that symmetry leaves distinct, and misses further points near the edges by about 1 meV. The crystal's lattice planes lie up to 16.3 Å apart, so each k-point near a band edge was put on a line of 16 across the zone, at right angles to those planes. As a check, the sums were repeated with lines of half as many, and with a Fourier series that is smoother from one line to the next, each time with other random shifts. That changes the given tables of Seebeck coefficients and conductivities by 5% or less, with a coefficient's size taken as at least 86 μV/K and at most 500. Any that it changes by over 5%, or doesn't give, is null, as is an axis's coefficient wherever its conductivity is. So is any mass or power factor that rests on one, or itself changes by over 10%, or whose best doping isn't settled.", "The values without an axis are for grains of all orientations side by side. It can conduct under 5% as well along b as it does at best, so the coefficient there is of little use.", "The remaining notes are on the crystal's structure and ground state.", "Only estimates put some other structures of this formula higher, so one may still be lower. They rest partly on a stored DFT result in the DFT code's r²SCAN+rVV10, shifted by a fit to the scale of the DFT code's r²SCAN, and partly on a structure that a learned potential relaxed, and DFT didn't.", "Without spin–orbit coupling, a wide gap in r²SCAN of an oxide of Bi is typically within about 10% of the measured edge of absorption."]}, "run_times": {"this_property": ["r²SCAN+SOC single point with band energies, 6 runs (36 atoms, 18 k-points): from 49 s (bands at 4 k-points) to 5.8 min (bands at 98 k-points) on 16 vCPUs, summing to 20 min.", "BoltzTraP2, band interpolation and Boltzmann transport, 3 runs (36 atoms, 54 bands): from 31 s (204 irreducible k-points) to 61 s (369 irreducible k-points) on 4 vCPUs (AMD EPYC), summing to 2.3 min.", "Together these used 5.5 vCPU-hours."]}}